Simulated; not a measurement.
{"material": "PbZr₀.₅Ti₀.₅O₃/BaTiO₃ on DyScO₃(001)", "family": "junctions of perovskite oxides", "design": {"substrate": "DyScO3", "face": "001", "first": "PbZr0.5Ti0.5O3", "second": "BaTiO3"}, "junction": "PbZr₀.₅Ti₀.₅O₃/BaTiO₃ on DyScO₃(001)", "structure": "perovskite", "substrate": "DyScO₃", "face": "(001)", "method": {"program": "dft", "version": "0.2.0 for most permittivities and relaxations of superlattices", "settings": "PAW at 520 eV. Each layer is relaxed in r²SCAN as a strained bulk crystal. Its band edges are those of a dielectric-dependent hybrid, which is PBE0 with its share of exact exchange set once to the inverse of the layer's electronic permittivity in r²SCAN. r²SCAN adds the shifts from a finer k-mesh and from spin–orbit coupling. The potentials at the atoms of an r²SCAN superlattice line up the two layers, whose middles are held while the interfaces relax, and the barriers are the mean of its two interfaces'."}, "check_against_measurements": {"summary": "The barrier for holes was compared with five measured junctions (Schafranek et al., 2011; Treske et al., 2015; Baniecki et al., 2017; Kim et al., 2019; Hoffmann et al., 2026), which are too few for a verdict. Two of the five are photoemission values that their authors think 0.3 and 0.4 eV too small, and two more junctions were left out since laboratories disagree. Its mean error was 0.58 eV in a value, more than the measured values' mean size of 0.34 eV, and 0.43 eV in a change between two junctions, which beats predicting no change (0.73 eV) only through one of the five. Two barriers calculated as 1.1 eV were measured as 0.16 and 0.30 eV, and one calculated as −0.54 eV as 0.15 eV. HSE06, which hadn't been chosen beforehand, did better on the same five, with 0.37 eV in a value and 0.16 eV in a change. The barrier for electrons did worse than predicting no change, with a mean error of 1.2 eV on six junctions, whose values were derived from valence offsets and gaps, or from tunnelling fits that their authors call underestimates (Kim et al., 2017 and 2019; Cho et al., 2021). Alloys and the gaps are unchecked.", "properties": {"barrier for holes": {"bar": "missed, with too few cases, an error in a change of 0.43 eV, against a bar of 0.35 and 0.73 for predicting no change, and an error in a value of 0.58 eV, against a bar of 0.17", "least_change_taken_as_resolved": "0.75 eV"}}, "failed": {"barrier for electrons": "an error in a change of 0.83 eV, against a bar of 0.13 and 0.27 for predicting no change"}}, "warnings": "An alloy is one small ordered cell, the interfaces are undoped, and the atoms don't vibrate. Whether a layer could be grown, or would relax its strain, separate or take another structure, is untested. Each bulk layer keeps a centre of inversion, so a ferroelectric is calculated unpolarised. The superlattice's free planes can polarise. In five junctions with a titanate, barring their moves in the plane changed the r²SCAN line-up by up to 0.05 eV. Relaxed in the DFT code's r²SCAN, eleven alloys' lattice constants lay from 0.1% below to 0.8% above the interpolated ones, so an alloy's strains can be out by that much. Two B cations in equal amounts are in rock-salt order, whose gap may be far from a random alloy's. The layers share an AO plane at one interface and a BO₂ plane at the other, and the barriers are the mean of the two. Those planes leave no charge even where the cations' valences differ, so any electron gas is left out.", "definitions": "The barrier for electrons is the second layer's conduction edge less the first's, and that for holes is the first's valence edge less the second's. Of the four methods, the last is the result, and the only one that the check against measurements speaks of. The substrate only sets the lattice in the plane. Strain is positive under tension, against a lattice that in an alloy is interpolated linearly between calculated ones.", "barriers_from_the_first_layer_into_the_second_eV": {"r²SCAN": {"electrons": -0.648, "holes": 0.46}, "HSE06": {"electrons": -0.718, "holes": 0.765}, "dielectric-dependent hybrid": {"electrons": -0.648, "holes": 0.737}, "that hybrid with spin–orbit coupling": {"electrons": -0.591, "holes": 0.727}}, "calculated_alignment": "staggered (type II)", "layers": [{"material": "PbZr₀.₅Ti₀.₅O₃", "is_an_ordered_model_of_an_alloy": true, "strains_along_the_cell_vectors_in_the_plane_percent": [-2.42, -2.42], "principal_strains_in_the_plane_percent": [-2.42, -2.42], "strain_along_the_growth_percent": 2.59, "mean_bonds_A": {"Zr–O": 2.087, "Ti–O": 1.963}, "mean_B_O_B_angles_degrees": {"in the plane": 159.1, "across the plane": 172.9}, "electronic_permittivity_r2scan": 6.73, "share_of_exact_exchange": 0.149, "orbitals_of_the_edges_r2scan": {"valence": {"O 2p": 0.745, "Pb 6s": 0.246}, "conduction": {"O 2p": 0.018, "Zr 4d": 0.224, "Ti 3d": 0.734, "Pb 6p": 0.023}}, "gap_eV": {"r²SCAN": 2.352, "HSE06": 3.177, "dielectric-dependent hybrid": 3.12, "that hybrid with spin–orbit coupling": 3.062}, "structure_before_relaxing_A": {"symbols": ["O", "O", "O", "O", "O", "O", "O", "O", "O", "O", "O", "O", "Zr", "Ti", "Ti", "Zr", "Pb", "Pb", "Pb", "Pb"], "cell": [[5.567, 0.0, 0.0], [0.0, 5.567, 0.0], [0.0, 0.0, 8.18741]], "positions": [[1.252575, 1.530925, -0.204687], [4.036075, 1.252575, 0.204687], [1.530925, 4.314425, -0.204687], [4.314425, 4.036075, 0.204687], [0.278347, 0.0, 2.046853], [2.505153, 2.7835, 2.046853], [1.530925, 1.252575, 4.298393], [4.314425, 1.530925, 3.889018], [1.252575, 4.036075, 4.298393], [4.036075, 4.314425, 3.889018], [-0.278347, 0.0, 6.140558], [3.061847, 2.7835, 6.140558], [0.0, 0.0, 0.0], [2.7835, 2.7835, 0.0], [0.0, 0.0, 4.093705], [2.7835, 2.7835, 4.093705], [2.7835, 0.0, 2.046853], [0.0, 2.7835, 2.046853], [2.7835, 0.0, 6.140558], [0.0, 2.7835, 6.140558]]}, "structure_after_relaxing_A": {"symbols": ["O", "O", "O", "O", "O", "O", "O", "O", "O", "O", "O", "O", "Zr", "Ti", "Ti", "Zr", "Pb", "Pb", "Pb", "Pb"], "cell": [[5.567, 0.0, 0.0], [0.0, 5.567, 0.0], [-0.001225, -0.056483, 8.276785]], "positions": [[1.184206, 1.635465, 8.262116], [3.877392, 1.188227, 0.092208], [1.688383, 4.32229, 8.184576], [4.381569, 3.875052, 0.014669], [0.093706, -0.101654, 2.123682], [2.689182, 2.856913, 2.01471], [1.597457, 1.06331, 4.153062], [4.472495, 1.567032, 4.046184], [1.09328, 3.943485, 4.230601], [3.968318, 4.447207, 4.123723], [5.47207, 0.045171, 6.153103], [2.876593, 2.653604, 6.262074], [0.0, 0.0, -0.0], [2.7835, 2.7835, -0.0], [-0.000612, -0.028242, 4.138392], [2.782888, 2.755258, 4.138392], [2.757112, -0.047391, 2.075328], [0.025775, 2.80265, 2.063065], [2.808663, -0.009092, 6.201457], [-0.027, 2.707867, 6.21372]]}}, {"material": "BaTiO₃", "is_an_ordered_model_of_an_alloy": false, "strains_along_the_cell_vectors_in_the_plane_percent": [-1.45, -1.45], "principal_strains_in_the_plane_percent": [-1.45, -1.45], "strain_along_the_growth_percent": 1.09, "mean_bonds_A": {"Ti–O": 1.985}, "mean_B_O_B_angles_degrees": {"in the plane": 180.0, "across the plane": 180.0}, "electronic_permittivity_r2scan": 6.02, "share_of_exact_exchange": 0.166, "orbitals_of_the_edges_r2scan": {"valence": {"O 2p": 1.0}, "conduction": {"Ti 3d": 1.0}}, "gap_eV": {"r²SCAN": 2.164, "HSE06": 3.224, "dielectric-dependent hybrid": 3.209, "that hybrid with spin–orbit coupling": 3.198}, "structure_before_relaxing_A": {"symbols": ["O", "O", "O", "O", "O", "O", "O", "O", "O", "O", "O", "O", "Ti", "Ti", "Ti", "Ti", "Ba", "Ba", "Ba", "Ba"], "cell": [[5.567, 0.0, 0.0], [0.0, 5.567, 0.0], [0.0, 0.0, 8.05839]], "positions": [[1.252575, 1.530925, -0.201482], [4.036075, 1.252575, 0.201482], [1.530925, 4.314425, -0.201482], [4.314425, 4.036075, 0.201482], [0.278319, 0.0, 2.014597], [2.505181, 2.7835, 2.014597], [1.252575, 1.530925, 4.230677], [4.036075, 1.252575, 3.827713], [1.530925, 4.314425, 4.230677], [4.314425, 4.036075, 3.827713], [-0.278319, 0.0, 6.043792], [3.061819, 2.7835, 6.043792], [0.0, 0.0, 0.0], [2.7835, 2.7835, 0.0], [0.0, 0.0, 4.029195], [2.7835, 2.7835, 4.029195], [2.7835, 0.0, 2.014597], [0.0, 2.7835, 2.014597], [2.7835, 0.0, 6.043792], [0.0, 2.7835, 6.043792]]}, "structure_after_relaxing_A": {"symbols": ["O", "O", "O", "O", "O", "O", "O", "O", "O", "O", "O", "O", "Ti", "Ti", "Ti", "Ti", "Ba", "Ba", "Ba", "Ba"], "cell": [[5.567, 0.0, 0.0], [0.0, 5.567, 0.0], [0.0, 0.0, 8.074973]], "positions": [[1.391742, 1.391782, 8.074937], [4.175242, 1.391718, 3.6e-05], [1.391758, 4.175282, 8.074937], [4.175258, 4.175218, 3.6e-05], [3e-06, 4e-06, 2.018743], [2.783497, 2.783504, 2.018743], [1.391742, 1.391782, 4.037522], [4.175242, 1.391718, 4.037451], [1.391758, 4.175282, 4.037522], [4.175258, 4.175218, 4.037451], [5.566997, -4e-06, 6.056229], [2.783503, 2.783496, 6.056229], [0.0, 0.0, 0.0], [2.7835, 2.7835, 0.0], [0.0, 0.0, 4.037486], [2.7835, 2.7835, 4.037486], [2.78347, -1e-06, 2.018743], [3e-05, 2.783499, 2.018743], [2.78353, 1e-06, 6.056229], [-3e-05, 2.783501, 6.056229]]}}], "superlattice": {"thicknesses_A": {"BaTiO₃": 22.2, "PbZr₀.₅Ti₀.₅O₃": 26.9}, "atoms_held": [1, 3, 6, 8, 11, 14, 17, 20, 23, 26, 29, 31, 34, 36, 39, 42, 45, 48, 51, 53, 56, 59, 63, 66, 70, 73, 76, 79, 82, 85, 89, 92, 95, 98, 102, 105, 108, 111, 115, 118], "structure_before_relaxing_A": {"symbols": ["O", "O", "O", "O", "O", "O", "O", "O", "O", "O", "O", "O", "O", "O", "O", "O", "O", "O", "O", "O", "O", "O", "O", "O", "O", "O", "O", "O", "O", "O", "O", "O", "O", "Ti", "Ti", "Ti", "Ti", "Ti", "Ti", "Ti", "Ti", "Ti", "Ti", "Ti", "Ba", "Ba", "Ba", "Ba", "Ba", "Ba", "Ba", "Ba", "Ba", "Ba", "Ba", "O", "O", "O", "O", "O", "O", "O", "O", "O", "O", "O", "O", "O", "O", "O", "O", "O", "O", "O", "O", "O", "O", "O", "O", "O", "O", "O", "O", "O", "O", "O", "O", "O", "O", "O", "O", "O", "O", "O", "Zr", "Zr", "Zr", "Ti", "Ti", "Ti", "Ti", "Ti", "Ti", "Ti", "Zr", "Zr", "Zr", "Pb", "Pb", "Pb", "Pb", "Pb", "Pb", "Pb", "Pb", "Pb", "Pb", "Pb", "Pb", "Pb"], "cell": [[5.567, 0.0, 0.0], [0.0, 5.567, 0.0], [-0.003981, -0.18357, 49.105727]], "positions": [[1.387761, 1.208212, 49.105691], [1.391742, 1.391782, 8.074937], [1.391742, 1.391782, 16.14991], [4.175242, 1.391718, 8.075009], [4.175242, 1.391718, 16.149982], [1.387777, 3.991712, 49.105691], [1.391758, 4.175282, 8.074937], [1.391758, 4.175282, 16.14991], [4.175258, 4.175218, 8.075009], [4.175258, 4.175218, 16.149982], [3e-06, 4e-06, 2.018743], [3e-06, 4e-06, 10.093716], [3e-06, 4e-06, 18.168689], [2.783497, 2.783504, 2.018743], [2.783497, 2.783504, 10.093716], [2.783497, 2.783504, 18.168689], [1.391742, 1.391782, 4.037522], [1.391742, 1.391782, 12.112495], [1.391742, 1.391782, 20.187468], [4.175242, 1.391718, 4.037451], [4.175242, 1.391718, 12.112424], [4.175242, 1.391718, 20.187397], [1.391758, 4.175282, 4.037522], [1.391758, 4.175282, 12.112495], [1.391758, 4.175282, 20.187468], [4.175258, 4.175218, 4.037451], [4.175258, 4.175218, 12.112424], [4.175258, 4.175218, 20.187397], [-3e-06, -4e-06, 6.056229], [-3e-06, -4e-06, 14.131202], [2.783503, 2.783496, 6.056229], [2.783503, 2.783496, 14.131202], [2.783503, 2.783496, 22.206175], [0.0, -0.0, 0.0], [0.0, -0.0, 8.074973], [0.0, -0.0, 16.149946], [2.7835, 2.7835, 8.074973], [2.7835, 2.7835, 16.149946], [0.0, -0.0, 4.037486], [0.0, -0.0, 12.112459], [0.0, -0.0, 20.187432], [2.7835, 2.7835, 4.037486], [2.7835, 2.7835, 12.112459], [2.7835, 2.7835, 20.187432], [2.78347, -1e-06, 2.018743], [2.78347, -1e-06, 10.093716], [2.78347, -1e-06, 18.168689], [3e-05, 2.783499, 2.018743], [3e-05, 2.783499, 10.093716], [3e-05, 2.783499, 18.168689], [2.78353, 1e-06, 6.056229], [2.78353, 1e-06, 14.131202], [-3e-05, 2.783501, 6.056229], [-3e-05, 2.783501, 14.131202], [-3e-05, 2.783501, 22.206175], [1.185125, 1.677827, 24.260703], [1.1839, 1.621344, 32.537488], [1.182675, 1.564861, 40.814273], [3.877086, 1.174106, 24.36758], [3.875861, 1.117623, 32.644365], [3.874636, 1.06114, 40.92115], [3.877392, 1.188227, 0.092208], [1.689302, 4.364652, 24.183163], [1.688077, 4.308169, 32.459948], [1.686852, 4.251686, 40.736733], [4.381263, 3.860931, 24.290041], [4.380038, 3.804448, 32.566826], [4.378813, 3.747965, 40.843611], [4.381569, 3.875052, 0.014669], [0.0934, 5.451225, 26.399054], [0.092175, 5.394742, 34.675839], [0.09095, 5.338259, 42.952624], [2.688876, 2.842792, 26.290082], [2.687651, 2.786309, 34.566867], [2.686426, 2.729826, 42.843652], [1.597151, 1.049189, 28.428434], [1.595926, 0.992706, 36.705219], [1.594701, 0.936223, 44.982004], [4.472189, 1.552911, 28.321556], [4.470964, 1.496428, 36.598341], [4.469739, 1.439945, 44.875126], [1.092974, 3.929364, 28.505973], [1.091749, 3.872881, 36.782758], [1.090524, 3.816398, 45.059543], [3.968012, 4.433086, 28.399095], [3.966787, 4.376603, 36.67588], [3.965562, 4.32012, 44.952665], [5.472989, 0.087533, 22.15169], [5.471764, 0.03105, 30.428475], [5.470539, -0.025433, 38.70526], [5.469314, -0.081916, 46.982045], [2.876287, 2.639483, 30.537446], [2.875062, 2.583, 38.814231], [2.873837, 2.526517, 47.091016], [-0.000306, -0.014121, 24.275372], [-0.001531, -0.070604, 32.552157], [-0.002756, -0.127087, 40.828942], [2.783194, 2.769379, 24.275372], [2.781969, 2.712896, 32.552157], [2.780744, 2.656413, 40.828942], [2.7835, 2.7835, 0.0], [-0.000918, -0.042363, 28.413764], [-0.002143, -0.098846, 36.690549], [-0.003368, -0.155329, 44.967334], [2.782582, 2.741137, 28.413764], [2.781357, 2.684654, 36.690549], [2.780132, 2.628171, 44.967334], [2.756806, -0.061512, 26.3507], [2.755581, -0.117995, 34.627485], [2.754356, 5.392522, 42.90427], [0.025469, 2.788529, 26.338437], [0.024244, 2.732046, 34.615222], [0.023019, 2.675563, 42.892007], [2.809582, 0.03327, 22.200044], [2.808357, -0.023213, 30.476829], [2.807132, -0.079696, 38.753614], [2.805907, -0.136179, 47.030399], [5.539694, 2.693746, 30.489092], [5.538469, 2.637263, 38.765877], [5.537244, 2.58078, 47.042662]]}, "structure_after_relaxing_A": {"symbols": ["O", "O", "O", "O", "O", "O", "O", "O", "O", "O", "O", "O", "O", "O", "O", "O", "O", "O", "O", "O", "O", "O", "O", "O", "O", "O", "O", "O", "O", "O", "O", "O", "O", "Ti", "Ti", "Ti", "Ti", "Ti", "Ti", "Ti", "Ti", "Ti", "Ti", "Ti", "Ba", "Ba", "Ba", "Ba", "Ba", "Ba", "Ba", "Ba", "Ba", "Ba", "Ba", "O", "O", "O", "O", "O", "O", "O", "O", "O", "O", "O", "O", "O", "O", "O", "O", "O", "O", "O", "O", "O", "O", "O", "O", "O", "O", "O", "O", "O", "O", "O", "O", "O", "O", "O", "O", "O", "O", "O", "Zr", "Zr", "Zr", "Ti", "Ti", "Ti", "Ti", "Ti", "Ti", "Ti", "Zr", "Zr", "Zr", "Pb", "Pb", "Pb", "Pb", "Pb", "Pb", "Pb", "Pb", "Pb", "Pb", "Pb", "Pb", "Pb"], "cell": [[5.567, 0.0, 0.0], [0.0, 5.567, 0.0], [-0.003981, -0.18357, 49.105727]], "positions": [[1.347557, 1.174932, 49.071417], [1.391742, 1.391782, 8.074937], [1.390254, 1.387316, 16.15012], [4.175242, 1.391718, 8.075009], [4.18525, 1.385783, 16.15111], [1.346354, 3.963188, 49.036859], [1.391758, 4.175282, 8.074937], [1.390409, 4.181242, 16.148362], [4.175258, 4.175218, 8.075009], [4.18641, 4.181432, 16.149404], [-0.008845, -0.005436, 2.033511], [3e-06, 4e-06, 10.093716], [-0.004215, -0.008846, 18.196825], [2.771935, 2.78294, 1.946981], [2.783497, 2.783504, 10.093716], [2.774429, 2.782081, 18.130411], [1.371309, 1.370949, 4.017595], [1.391742, 1.391782, 12.112495], [1.360287, 1.368051, 20.192849], [4.155314, 1.378429, 4.01527], [4.175242, 1.391718, 12.112424], [4.131654, 1.384202, 20.18435], [1.380948, 4.151285, 4.017802], [1.391758, 4.175282, 12.112495], [1.349982, 4.157335, 20.202392], [4.144366, 4.14498, 4.017743], [4.175258, 4.175218, 12.112424], [4.122276, 4.159628, 20.192051], [-0.005115, -0.002923, 6.071907], [-3e-06, -4e-06, 14.131202], [2.779684, 2.781326, 6.031448], [2.783503, 2.783496, 14.131202], [2.803495, 2.712432, 22.193196], [0.039858, 0.078312, -0.120819], [0.0, 0.0, 8.074973], [-0.005609, -0.005199, 16.114468], [2.7835, 2.7835, 8.074973], [2.775825, 2.779369, 16.182554], [0.02847, 0.049573, 3.974319], [0.0, 0.0, 12.112459], [0.078192, 0.008915, 20.147314], [2.810966, 2.831244, 4.064987], [2.7835, 2.7835, 12.112459], [2.846226, 2.803802, 20.255917], [2.789726, 0.021851, 1.993472], [2.78347, -1e-06, 10.093716], [2.796417, 0.000939, 18.161899], [0.009845, 2.805179, 1.992565], [3e-05, 2.783499, 10.093716], [0.004976, 2.780356, 18.157524], [2.785981, 0.008873, 6.052108], [2.78353, 1e-06, 14.131202], [0.003543, 2.790975, 6.052048], [-3e-05, 2.783501, 14.131202], [0.03595, 2.79302, 22.186339], [1.229504, 1.632396, 24.335483], [1.1839, 1.621344, 32.537488], [1.178317, 1.560532, 40.814066], [3.906794, 1.206627, 24.292461], [3.875861, 1.117623, 32.644365], [3.867691, 1.047391, 40.914957], [4.137046, 1.346182, -0.0468], [1.645412, 4.31224, 24.194574], [1.688077, 4.308169, 32.459948], [1.678774, 4.239522, 40.75683], [4.335034, 3.898281, 24.349108], [4.380038, 3.804448, 32.566826], [4.375946, 3.744192, 40.854348], [4.148142, 4.146739, -0.047669], [0.069998, 5.458519, 26.420078], [0.092175, 5.394742, 34.675839], [0.05485, 5.341036, 42.969714], [2.719849, 2.816025, 26.300899], [2.687651, 2.786309, 34.566867], [2.679121, 2.686057, 42.853614], [1.609239, 1.044572, 28.425758], [1.595926, 0.992706, 36.705219], [1.59191, 0.914436, 44.97873], [4.480279, 1.561707, 28.340491], [4.470964, 1.496428, 36.598341], [4.441533, 1.387382, 44.943916], [1.091457, 3.925252, 28.499751], [1.091749, 3.872881, 36.782758], [1.06505, 3.777648, 45.032247], [3.963899, 4.441293, 28.403505], [3.966787, 4.376603, 36.67588], [3.969896, 4.302209, 44.973342], [5.45595, 0.002589, 22.176666], [5.484863, 0.027073, 30.43215], [5.470539, -0.025433, 38.70526], [5.515547, -0.212753, 47.055051], [2.869839, 2.644302, 30.540412], [2.875062, 2.583, 38.814231], [2.714297, 2.529417, 47.088549], [0.015828, -0.005624, 24.292151], [-0.001531, -0.070604, 32.552157], [0.005607, -0.125383, 40.828464], [2.78733, 2.785575, 24.319231], [2.781969, 2.712896, 32.552157], [2.789495, 2.655669, 40.84019], [2.832042, 2.854437, 0.002313], [0.000104, -0.036334, 28.415238], [-0.002143, -0.098846, 36.690549], [0.027467, -0.137041, 44.95757], [2.784383, 2.746353, 28.426528], [2.781357, 2.684654, 36.690549], [2.806634, 2.646977, 44.989058], [2.779067, -0.029023, 26.337412], [2.755581, -0.117995, 34.627485], [2.80693, 5.422915, 42.928563], [0.022878, 2.805023, 26.355809], [0.024244, 2.732046, 34.615222], [0.061737, 2.688323, 42.915268], [2.907705, 0.08585, 22.135814], [2.803734, -0.021465, 30.478778], [2.807132, -0.079696, 38.753614], [2.883819, -0.047662, 47.099952], [5.544863, 2.700294, 30.495857], [5.538469, 2.637263, 38.765877], [5.684824, 2.761872, 47.106662]]}}, "run_times": ["r²SCAN relaxation of a strained layer in the DFT code, 4 runs (20 atoms): 19 to 69 s each on 16 vCPUs (AMD EPYC).", "r²SCAN bands and permittivity of a strained layer in the DFT code, 2 runs (20 atoms): 41 to 141 s each on 16 vCPUs (AMD EPYC).", "r²SCAN, HSE06, dielectric-dependent hybrid and spin–orbit levels of a strained layer in the DFT code, 2 runs (20 atoms): 174 to 307 s each on 16 vCPUs (AMD EPYC, Intel Xeon).", "r²SCAN relaxation of the superlattice (120 atoms): 271 s on 16 vCPUs (AMD EPYC)."]}